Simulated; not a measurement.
{"formula": "K3CeU2Te6", "space_group": "C2/m", "property": "orbital make-up of the electronic states", "method": {"name": "r²SCAN+rVV10, with Löwdin's projections of the states", "program": "our DFT code", "known_error": "In our tests on 61 crystals, our DFT code and VASP agreed within 0.05 eV on a centre and 1 point on a share nine times in ten, but another choice of orbitals often changes a share by 10 to 60% of itself, and typically moves a centre by 0.1 eV, or by 0.3 for an early metal's d and 0.7 for a metal's p."}, "notes": ["Our DFT code projects the states on free atoms' orbitals, made orthogonal by Löwdin's method, and our own script averages over energy, so counts and shares are approximate.", "A shell's centre is the mean energy of the middle 80% of its filled states, over all its element's atoms, and its marks are the means around their 10% and 90% points. Its count includes its share of the bonds, so a formally empty shell has one too.", "Energies are from the valence-band top, and states are counted down to −12 eV, or −17 for K 3p, Ce 5d, U 6d, Te 5s and Te 5p. A shell may have gaps between its marks, so its centre is a mean and needn't be a level. Weight in a distant band can pull a mark far out, and the centre too.", "In reality the 5f states of U are much changed by spin–orbit coupling and by correlation, which are left out, so their figures are only a rough guide.", "The shares of the highest filled and the lowest empty state are means over any states that are degenerate with them. Those within 0.3 eV can differ, since a flatter band nearby can outweigh that state.", "The rest of the states lies in shells that aren't named, such as most elements' outer s, or in no orbital, as between the atoms. Most metals' empty p shells aren't projected on, so their neighbours' counts and shares take in part of that weight.", "The d shells of Ce and U are wide enough to take in part of the neighbours' states, so their weight in the filled states can be too high.", "These states are calculated without spin–orbit coupling, which would split Ce 4f and Te 5p.", "The remaining notes are on the crystal's structure and ground state.", "r²SCAN leaves the 4f electron of trivalent Ce at the Fermi level, which can make an insulator a metal. A partly filled 4f shell has several states in r²SCAN, and a calculation can end in one that is up to 0.1 eV per atom above the lowest.", "A partly filled 5f shell has several states in r²SCAN, and a calculation can end in one that is up to 0.1 eV per atom above the lowest, with another gap and another ranking of the magnetic orders.", "The ground state's moments on uranium are the spins alone, without the orbital moments that spin–orbit coupling brings. The real moments on uranium, and their order, may be quite different, or they may vanish.", "Beside the open 4f shell of trivalent Ce, Eu or Yb, the gap in r²SCAN+rVV10 usually opens at the 4f levels, and was 4 to 8 times too narrow in our tests on five oxides.", "With spin–orbit coupling a gap in r²SCAN+rVV10 is usually too narrow, so it needn't be nearer the real one than the gap without.", "r²SCAN+rVV10 can choose the wrong magnetic order, or give one to a crystal that really has none."], "caution": "The crystal's structure or ground state is in some doubt; see the notes after the results.", "values": {"filled_shells": {"K 3p": {"electrons_per_atom": 6.0, "centre_eV": -14.76, "lower_mark_eV": -14.8, "upper_mark_eV": -14.7}, "Ce 5d": {"electrons_per_atom": 1.8, "centre_eV": null, "lower_mark_eV": null, "upper_mark_eV": -1.9}, "Ce 4f": {"electrons_per_atom": 1.2, "centre_eV": -0.54, "lower_mark_eV": -1.9, "upper_mark_eV": -0.4}, "U 6d": {"electrons_per_atom": 2.0, "centre_eV": null, "lower_mark_eV": null, "upper_mark_eV": -2.3}, "U 5f": {"electrons_per_atom": 3.2, "centre_eV": -0.27, "lower_mark_eV": -1.6, "upper_mark_eV": -0.1}, "Te 5s": {"electrons_per_atom": 1.7, "centre_eV": -11.05, "lower_mark_eV": -11.3, "upper_mark_eV": -10.8}, "Te 5p": {"electrons_per_atom": 4.7, "centre_eV": -2.66, "lower_mark_eV": -3.7, "upper_mark_eV": -1.9}}, "shares_within_0.3_eV_of_the_valence_band_top_percent": {"U 5f": 91, "Te 5p": 4, "Ce 5d": 1, "U 6d": 1, "Ce 4f": 1, "the rest": 1}, "shares_within_0.3_eV_of_the_conduction_band_bottom_percent": {"Ce 4f": 75, "U 6d": 12, "Ce 5d": 4, "Te 5p": 3, "U 5f": 2, "the rest": 4}, "shares_of_the_highest_filled_state_percent": {"U 5f": 84, "Te 5p": 11, "Ce 4f": 3, "U 6d": 1, "the rest": 1}, "shares_of_the_lowest_empty_state_percent": {"U 6d": 51, "Ce 5d": 27, "Te 5p": 7, "U 5f": 1, "the rest": 14}}, "structure": {"cell": {"a": 7.985, "b": 13.831, "c": 8.519, "beta": 108.21}, "sites": [["K", "2a", 0, 0, 0], ["K", "4g", 0, 0.3343, 0], ["Ce", "2d", 0, 0.5, 0.5], ["U", "4h", 0, 0.167, 0.5], ["Te", "4i", 0.2369, 0, 0.7177], ["Te", "8j", 0.2406, 0.3323, 0.7183]], "relaxed_in": "r²SCAN+rVV10", "starting_structure": "a calculated one from the Alexandria database"}, "ground_state": {"method": "r²SCAN+rVV10", "program": "our DFT code", "energy_above_hull_meV_per_atom": 0, "magnetic_order": "antiferromagnetic"}, "notes_on_the_results": {"notes": ["Part of Ce 5d lies far down, among the s bands, which pull its lower mark down to −9.4 eV, and can pull its centre too, which comes out at −3.32 eV, so neither is given as a value.", "Part of U 6d lies far down, among the s bands, which pull its lower mark down to −10.8 eV, and can pull its centre too, which comes out at −3.73 eV, so neither is given as a value.", "The highest energy at which K 3p holds most of the states is −14.70 eV, and the next band begins 3.00 eV above that.", "The remaining notes are on the crystal's structure and ground state.", "The ground state's band edges weren't searched for again with spin–orbit coupling, so its gap with that may be too wide."]}, "run_times": {"this_property": ["Our DFT code, r²SCAN+rVV10 single point with density of states, with its SCF unconverged (24 atoms, 48 k-points, 240-point k-mesh for the density of states, spin-polarised): 5.4 min on 16 vCPUs (AMD EPYC).", "Our DFT code, r²SCAN+rVV10 single point with density of states (24 atoms, 48 k-points, 240-point k-mesh for the density of states, spin-polarised): 50 min on 32 vCPUs (Intel Xeon).", "Together these used 28 vCPU-hours."]}}